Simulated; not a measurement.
{"formula": "BiZn2O2(PO4)", "space_group": "Pnma", "property": "spin–orbit splittings at the band edges", "method": {"name": "r²SCAN with spin–orbit coupling", "program": "dft", "known_error": "In our tests on 11 semiconductors with no atom heavier than tellurium, r²SCAN's split-off energies were typically 5% under the measured ones (in Carrier and Wei, arXiv:cond-mat/0403409), while its gaps are usually too narrow, and its spin splittings have had only one test against measurement (Sakano et al., arXiv:1205.3005)."}, "notes": ["The bands, and so the gap, were made self-consistent with spin–orbit coupling, with no atom moved.", "The crystal has an inversion, which with time reversal keeps every level twofold, so no band's spins are split.", "Coordinates of k are in the reciprocal axes of the conventional cell.", "The remaining notes are on the crystal's structure and ground state.", "With spin–orbit coupling a gap in r²SCAN is usually too narrow, so it needn't be nearer the real one than the gap without."], "caution": "The crystal's structure or ground state is in some doubt; see the notes after the results.", "values": {"r²SCAN_gap_without_the_coupling_eV": 3.41, "r²SCAN_gap_with_the_coupling_eV": 3.08, "valence_top_at": "Γ", "conduction_bottom_at": "near k = (0, 0, 0.46)", "valence_spin_splitting_meV": 0, "valence_spin_splitting_coefficient_α_eV_Å": 0, "conduction_spin_splitting_meV": 0, "conduction_spin_splitting_coefficient_α_eV_Å": 0}, "structure": {"cell": {"a": 11.909, "b": 5.282, "c": 7.805}, "sites": [["Bi", "4c", 0.0994, 0.25, 0.0137], ["Zn", "4c", 0.3983, 0.25, 0.1938], ["Zn", "4c", 0.4083, 0.25, 0.7996], ["P", "4c", 0.1984, 0.25, 0.4744], ["O", "4c", 0.2449, 0.25, 0.2907], ["O", "4c", 0.293, 0.25, 0.6062], ["O", "8d", 0.0057, 0.5027, 0.8277], ["O", "8d", 0.1259, 0.0067, 0.494]], "relaxed_in": "r²SCAN", "starting_structure": "a calculated one from the Materials Project"}, "ground_state": {"method": "r²SCAN", "program": "dft", "energy_above_hull_meV_per_atom": 11, "magnetic_order": "none"}, "notes_on_the_results": {"notes": ["Without the coupling, neither edge is a threefold level that lies clear of the other bands, so no split-off energy is given.", "The remaining notes are on the crystal's structure and ground state.", "The ground state's band edges weren't searched for again with spin–orbit coupling, so its gap with that may be too wide.", "Without spin–orbit coupling, a wide gap in r²SCAN of an oxide of Bi is typically within about 10% of the measured edge of absorption."]}, "run_times": {"this_property": ["r²SCAN+SOC single point with band energies (40 atoms, 24 k-points, with a search for the band edges over many further k-points): 46 s on 16 vCPUs (AMD EPYC)."]}}